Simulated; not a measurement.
{"formula": "CsIn(SO4)2", "space_group": "P-3", "property": "refractive index and optical absorption", "method": {"name": "r²SCAN by independent particles, moved to HSE06's gap, without excitons, local fields, phonons or spin–orbit coupling", "program": "dft", "known_error": "In our tests on 54 crystals with direct gaps over 1.2 eV, it missed the refractive index measured below the gap by 3% on average, while Abbe numbers were about a quarter too high, and absorption near the edge was often only half the measured."}, "notes": ["The onsets share the error of HSE06's gap. In our tests on 19 crystals other than halides to which it gave over 6 eV, HSE06 missed the measured gap, mostly an edge of absorption, by 0.65 eV on average, and was usually too narrow.", "Coordinates of k are in the reciprocal axes of the conventional cell.", "The remaining notes are on the crystal's structure and ground state.", "The gap in r²SCAN is typically 20 to 30% too narrow, by our tests."], "values": {"refractive_index_at_long_wavelengths": 1.59, "electronic_permittivity": 2.52, "refractive_index_at_589_nm": 1.6, "refractive_index_at_589_nm_by_polarisation": {"across c": 1.59, "along c": 1.61}, "birefringence_at_long_wavelengths": 0.017, "birefringence_at_589_nm": 0.018, "abbe_number": 71, "onset_of_direct_absorption_at_1_per_μm_eV": 6.8, "onset_above_band_gap_eV": 0.54, "onset_of_direct_absorption_at_10_per_μm_eV": 7.25, "direct_absorption_at_589_nm_per_μm": 0, "efficiency_of_an_ideal_solar_cell_0.5_μm_thick_by_direct_absorption_percent": 0.0}, "structure": {"cell": {"a": 4.991, "c": 8.946}, "sites": [["Cs", "1a", 0, 0, 0], ["In", "1b", 0, 0, 0.5], ["S", "2d", "1/3", "2/3", 0.3], ["O", "2d", "1/3", "2/3", 0.1377], ["O", "6g", 0.0689, 0.3721, 0.3564]], "relaxed_in": "r²SCAN", "starting_structure": "a calculated one, made by putting other elements into a structure from the Materials Project or the Crystallography Open Database and relaxing it with the learned potential PET-OMat"}, "ground_state": {"method": "r²SCAN", "program": "dft", "energy_above_hull_meV_per_atom": 0, "magnetic_order": "none"}, "notes_on_the_results": {"notes": ["Every transition is moved up by 1.22 eV, which makes the least direct gap 6.41 eV, as in HSE06. The band gap in HSE06 is 6.27 eV, and without phonons nothing is absorbed between the two.", "The transition across r²SCAN's least direct gap, at a point near k = (0, 0, 0.11), is weak: its Kane energy 2|p|²/m is 0.01 eV, as a mean over polarisations (0.02 across c and 0.00 along c). That is summed over the 2 transitions within about 0.03 eV of the lowest. The first transition at that point whose mean Kane energy is 1 eV or more lies 1.74 eV higher.", "Direct absorption that is under 1 per μm, but can still matter in a thick piece, begins at the least direct gap of 6.41 eV.", "Some polarisation reaches 1 per μm at 6.67 eV, and at 7.12 eV all of them do, a spread of 0.45 eV. By axis, it is first reached at 7.12 eV across c and 6.67 eV along c.", "Up to 13 eV, the mean ε₂, smoothed by 0.1 eV, has peaks of 1.3 at 7.7 eV, 1.2 at 8.8 eV and 3.6 at 11.7 eV."]}, "run_times": {"this_property": ["HSE06 single point with band energies (12 atoms, 36 k-points, bands at 3 k-points): 19 s on 16 vCPUs (AMD EPYC).", "r²SCAN single point with independent-particle optics (12 atoms, 150 k-points, 75-point k-mesh for the optics, 81 bands, k·p interpolation between the k-points): 39 s on 4 vCPUs (Intel Xeon).", "r²SCAN single point with independent-particle optics (12 atoms, 150 k-points, 1 k-point for the optics, 25 empty bands): 19 s on 4 vCPUs (Intel Xeon).", "Together these used 8.9 vCPU-minutes."]}}